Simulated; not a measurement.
{"formula": "Al3Pu(BO3)4", "space_group": "C2", "property": "relaxed structure and formation energy", "method": {"name": "r²SCAN", "program": "dft", "known_error": "On compounds of Pa to Cm in our tests, with or without rVV10, it missed over 50 measured formation enthalpies by 0.07 to 0.08 eV per atom and 147 volumes by 2.2% on average."}, "notes": ["A learned potential took the relaxation's first steps, and DFT finished it. No distortion of lower symmetry was looked for, except any that an order of spins or orbitals brings, so the crystal may be unstable against one.", "The values with spin–orbit coupling rest on a further run, with no atom moved and the spins started along c. All the others leave it out. With Pa to Cm we haven't tested the coupling's effect on the formation energy against measurement, and it can differ much between functionals and between programs.", "The hull is built from a list of measured and predicted phases of these elements, in the same method. Most of those were relaxed by a learned potential and then loosely by DFT, which in a few left the potential's cell as it was.", "In our tests the cohesive energies of Th to Cm missed by up to 1 eV per atom.", "The density takes Pu's mass number as 244.", "A label such as Al1 counts that element's sites, in the structure's order.", "Our list of phases has no other structure of this formula, so none was compared.", "A partly filled 5f shell has several states in r²SCAN, and a calculation can end in one that is up to 0.1 eV per atom above the lowest, with another gap and another ranking of the magnetic orders. An order of the 5f electrons can distort a crystal far more here than it really does: in our tests it strained a cubic one by 3.5%.", "The moments on plutonium are the spins alone, without the orbital moment, which opposes the spin and is usually as large or larger. The real moments on plutonium, and their order, may be quite different, or they may vanish. With five 5f electrons plutonium's real moment is about 1 μB at most, and with six it is zero, so a larger spin here doesn't mean a larger real moment.", "Plutonium has no stable isotope, so this crystal is radioactive.", "With spin–orbit coupling a gap in r²SCAN is usually too narrow, so it needn't be nearer the real one than the gap without.", "r²SCAN can choose the wrong magnetic order, or give one to a crystal that really has none."], "caution": "Some of these results are doubtful; see the notes after them.", "values": {"formation_energy_eV_per_atom": -3.015, "energy_above_hull_meV_per_atom": 0, "cohesive_energy_eV_per_atom": 6.66, "band_gap_eV": 1.05, "gap_is_direct": false, "least_direct_gap_eV": 1.09, "density_g_per_cm3": 5.05, "volume_Å3_per_atom": 9.2, "magnetic_order": "ferromagnetic", "kind_of_order_is_decided_in_this_method": false, "net_moment_μB_per_formula_unit": 5.0, "formation_energy_with_spin_orbit_eV_per_atom": -3.01, "band_gap_with_spin_orbit_eV": 0.94, "dimensions_of_bonding": 3, "is_polar": true, "nearest_neighbours_Å": {"B–O": 1.36, "Al–O": 1.84, "Pu–O": 2.36}, "neighbours": {"Al1 and Al2": "6 O at 1.84 to 1.96 Å [AlO₆ octahedron, angles 78 to 96°]", "Pu": "6 O (2 at 2.36, 2 at 2.39 and 2 at 2.42 Å) [distorted PuO₆ trigonal prism; 2 more O at 2.95 Å]", "B1, B2 and B3": "3 O at 1.36 to 1.39 Å", "O1, O2, O3 and O7": "1 B at 1.39 Å and 2 Al at 1.93 to 1.96 Å", "O4, O5 and O6": "1 B at 1.36 to 1.37 Å, 1 Al at 1.84 to 1.85 Å (B–O–Al 135 to 139°) and 1 Pu at 2.36 to 2.42 Å"}, "shortest_distances_of_other_pairs_Å": {"Al–Al": 3.01, "Al–Pu": 3.63}, "lowest_mixture_of_other_formulas": [{"formula": "Al8O5(BO4)(BO3)3", "space_group": "C2/m", "share_of_atoms": 0.562, "formation_energy_eV_per_atom": -3.087}, {"formula": "PuB3O6", "space_group": "P2_1/c", "share_of_atoms": 0.375, "formation_energy_eV_per_atom": -2.868, "structure_is_by_analogy": true}, {"formula": "PuBO3", "space_group": "Cmcm", "share_of_atoms": 0.062, "formation_energy_eV_per_atom": -3.146, "structure_is_from": "OQMD"}], "energy_above_that_mixture_meV_per_atom": -7}, "structure": {"cell": {"a": 7.208, "b": 9.398, "c": 5.907, "beta": 113.07}, "sites": [["Al", "2a", 0, 0, 0], ["Al", "4c", 0.2235, 0.3326, 0.5613], ["Pu", "2a", 0, 0.5434, 0], ["B", "2b", 0, 0.0561, 0.5], ["B", "2b", 0, 0.6142, 0.5], ["B", "4c", 0.2231, 0.2742, 0.0611], ["O", "2b", 0, 0.2039, 0.5], ["O", "2b", 0, 0.466, 0.5], ["O", "4c", 0.074, 0.9815, 0.3501], ["O", "4c", 0.0959, 0.6826, 0.3726], ["O", "4c", 0.1777, 0.3467, 0.2328], ["O", "4c", 0.1977, 0.1317, 0.0247], ["O", "4c", 0.2089, 0.8538, 0.089]], "relaxed_in": "r²SCAN", "before_relaxation": {"source": "a calculated one from the Alexandria database", "space_group": "R32", "cell": {"a": 9.405, "c": 7.4}, "sites": [["Al", "9d", 0.5562, 0, 0], ["Pu", "3a", 0, 0, 0], ["B", "3b", 0, 0, 0.5], ["B", "9e", 0.4416, 0, 0.5], ["O", "9e", 0.5903, 0, 0.5], ["O", "9e", 0.8513, 0, 0.5], ["O", "18f", 0.0337, 0.2202, 0.1927]]}}, "notes_on_the_results": {"notes": ["The crystal's relaxation began in space group R32 with 20 atoms in the primitive cell, and didn't keep that symmetry.", "Through its 6 O, each Al shares edges with 2 Al, and corners with 2 Pu and 6 B. Through its 6 O, Pu shares corners with 6 Al and 6 B. Through its 3 O, B1 shares corners with 6 Al. Through their 3 O, B2 and B3 each share corners with 4 Al and 2 Pu.", "The formation energy is relative to fcc Al, distorted δ-Pu (not its usual form, antiferromagnetic in r²SCAN, unlike the real metal), α-rhombohedral B and O₂ molecules.", "The magnetic order is undecided, since the lowest states are too close to rank with confidence.", "The band gap is indirect, from Γ to the zone-boundary point k = (0, 0, 0.5). Both edges of the gap belong to the majority spin. The least direct gap within one spin lies at a point near k = (0.07, 0, 0.26). r²SCAN puts the filled 5f levels of plutonium too high and the empty ones too low, so the real gap may be much wider than r²SCAN's, as it was by 1.5 to 2 eV in our tests of three dioxides. Here k is in the reciprocal axes of the conventional cell."]}, "run_times": {"relaxation_and_ground_state": ["The learned potential PET-OMat, first guess at the structure, which DFT may not use (20 atoms): 8 s on 4 vCPUs (AMD EPYC).", "r²SCAN single point, 3 runs (20 atoms, spin-polarised): from 49 s (4×4×4 k-mesh) to 78 s (128 k-points, light settings) on 4 vCPUs (Intel Xeon), summing to 3.2 min.", "r²SCAN single point, 9 runs (spin-polarised): from 16 s (40 atoms, 50 k-points, light settings) to 9.2 min (40 atoms, 120 k-points) on 16 vCPUs (Intel Xeon), summing to 24 min.", "r²SCAN relaxation, 2 runs (spin-polarised): 34 s (20 atoms, 100 k-points, 7 steps) and 8.1 min (40 atoms, 120 k-points, 2 steps) on 16 vCPUs.", "r²SCAN relaxation (40 atoms, 48 k-points, spin-polarised, 8 steps): 11 min on 32 vCPUs (Intel Xeon).", "r²SCAN relaxation, with its SCF unconverged (40 atoms, 48 k-points, spin-polarised): 3.8 min on 16 vCPUs (Intel Xeon).", "r²SCAN single point with band energies, 2 runs (20 atoms, 245 k-points, spin-polarised): 4.1 min (bands at 114 k-points) and 4.2 min (bands at 21 k-points) on 16 vCPUs (Intel Xeon).", "r²SCAN single point with band energies (20 atoms, 36 k-points, bands at 16 k-points, spin-polarised): 3.3 min on 4 vCPUs (Intel Xeon).", "r²SCAN+SOC single point with band energies, 2 runs (20 atoms, 36 k-points): 2.1 min (bands at 16 k-points) and 11 min (with a search for the band edges over many further k-points) on 16 vCPUs (Intel Xeon).", "Together these used 22 vCPU-hours."]}}